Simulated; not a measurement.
{"formula": "CaGeSiO5", "space_group": "C2/c", "property": "point defect", "of": {"defect": "Ca on Ge's site"}, "method": {"name": "r²SCAN supercell at one k-point, searched from several starting structures in PBEsol, corrected for its size, and set against HSE06's band edges", "program": "VASP 6.6.1, with our DFT code for the band edges and the permittivity, and pydefect 0.10.1 for the correction", "known_error": "This sort of defect wasn't checked systematically, but donors' levels deeper than 0.1 eV were 0.4 eV from measured ones on average, and anion vacancies' 0.6 eV, and localised holes were up to 0.8 eV too deep; formation energies were 0.5 eV off for Schottky and Frenkel pairs, nearly all in halides, and a like calculation of neutral oxygen vacancies was 0.8 eV off."}, "notes": ["Charges from +4 to −2 were calculated, in a supercell of 80 atoms whose images lie 9.6 Å apart. There, at one mean-value k-point, away from Γ, VASP relaxed 28 defect structures with PBEsol, and then, with r²SCAN, the best at each charge that the defect held. A relaxation stops, often at its first step in the second functional, once it is predicted to gain under 4 meV more in the first or 8 meV in the second, and that gain is counted. One that runs out of steps may have up to 50 meV left. The size correction (after Kumagai and Oba) uses a static permittivity of 9.5 to 11.9 by axis.", "The remaining notes are on the crystal's structure and ground state.", "The gap in r²SCAN is typically 20 to 30% too narrow, by our tests."], "caution": "Some of these results are doubtful; see the notes after them.", "values": {"host_band_gap_eV": 5.72, "stable_charges": null, "transition_levels": [{"charges": "0/-1", "above_valence_band_eV": null, "below_conduction_band_eV": null}, {"charges": "-1/-2", "above_valence_band_eV": 2.31, "below_conduction_band_eV": 3.41, "kind": "hole localised at the defect"}], "formation_energy_with_fermi_level_at_valence_band_top_eV": {"0": null, "-1": 6.54, "-2": 8.86}, "formation_energy_with_fermi_level_in_mid_gap_eV": 3.13, "growth_for_these_energies": {"favours_the_defect": "most", "chemical_potentials_from_elements_at_0_K_eV": {"Ca": -6.08, "Ge": -3.35}, "in_equilibrium_with": ["O₂ gas at 1000 K and 1 bar", "solid CaGe₂O₅ from the Materials Project", "solid CaSiO₃ from the Materials Project"]}, "opposite_growth": {"chemical_potentials_from_elements_at_0_K_eV": {"Ca": -4.69, "Ge": 0.0}, "in_equilibrium_with": ["elemental Ge", "solid SiO₂ from the Materials Project", "solid GeO₂ from the Materials Project"], "adds_to_formation_energy_eV": 1.96}, "unpaired_electrons": {"-1": 1, "-2": 0}, "capture_of_a_carrier": {"charge_before": -1, "captures": "electron", "zero_phonon_line_eV": 3.41, "relaxation_energy_eV": 1.24, "mean_phonon_energy_meV": 72, "huang_rhys_factor": 17.1, "classical_barrier_to_nonradiative_capture_eV": 0.95, "emission_peak_if_radiative_eV": 2.17, "emission_width_at_300_K_eV": 0.75}}, "structure": {"cell": {"a": 6.483, "b": 8.606, "c": 6.767, "beta": 113.52}, "sites": [["Ca", "4e", 0, 0.3326, 0.25], ["Ge", "4a", 0, 0, 0], ["Si", "4e", 0, 0.6843, 0.25], ["O", "4e", 0, 0.0714, 0.25], ["O", "8f", 0.1014, 0.2063, 0.6121], ["O", "8f", 0.1887, 0.433, 0.9148]], "relaxed_in": "r²SCAN", "starting_structure": "a calculated one from the Open Quantum Materials Database"}, "ground_state": {"method": "r²SCAN", "program": "our DFT code", "energy_above_hull_meV_per_atom": 0, "magnetic_order": "none"}, "notes_on_the_results": {"notes": ["Aligned by the mean electrostatic potential, HSE06's valence-band top lies 0.87 eV below r²SCAN's, and its conduction-band bottom 0.32 eV above r²SCAN's, whose gap is 4.53 eV with the supercell's settings. Unless it is said below, a deep level stays put while those edges move, so its depth changes by that edge's shift.", "The level (0/−1) isn't given: a further hole may well be held like the one before it, but this method can't show how deeply. At the level (−1/−2) the hole is localised on a single O (one with 2 Ca and 1 Ge neighbours). Its energy is taken from the orbital that it empties, in the distorted cell with that orbital filled, since r²SCAN would spread it out, and moves with the valence-band top from r²SCAN to HSE06.", "At a charge of −2, it has 6 O at 2.08 to 2.27 Å, where Ge had 6 O at 1.80 to 1.95 Å. At a charge of +1, with one unpaired electron and 77% of the atoms' spin on three O, it has 6 O at 2.14 to 2.42 Å, where Ge had 6 O at 1.80 to 1.95 Å, and lies 0.3 Å off the site, and one O atom has moved 2.0 Å off its site, and two O have formed a bond of 1.40 Å. At a charge of −1 the defect has the localised hole. 70% of its orbital is on one O, with 14% on another O nearby. The first O's bond to Ge, of 1.71 Å, lengthens by 0.09 Å, and its 2 bonds to Ca, of 2.08 to 2.14 Å, lengthen by 0.07 Å. The O moves 0.23 Å relative to those neighbours.", "At a charge of −1 the defect can capture an electron from the conduction-band bottom, which frees 3.41 eV. The atoms then move, by 2.7 amu^½ Å in mass-weighted distance, and give 1.24 eV to phonons, so the emission peaks at 2.17 eV. Of that relaxation, 0.37 eV is the correction for the cell's size, mostly for the ions' polarisation beyond it. The motion and its forces are only those within the cell. By the forces that set off that motion, the phonons' mean energy is 72 meV, and so the Huang–Rhys factor is 17. That makes the band 0.70 eV wide at half its height in the cold, and 0.75 eV at 300 K. The two states' parabolas cross 0.95 eV up, which is the classical barrier to capture without light. Any error in HSE06's gap passes into these energies. Stiff modes rule the phonons' mean energy, so the Huang–Rhys factor is a lower bound. The electron is taken from its band's edge, though by this method it first traps itself in this crystal, by 0.30 eV, which would lower the zero-phonon line by as much. In our tests in GaN, this method's emission peaks were 0.15 to 0.9 eV too low.", "These further numbers aren't settled. A state at a charge of +2 isn't counted, since this method can't put a further, loosely held hole on the same footing as the trapped first one. If it is counted, then by r²SCAN's own states, at +2, +1, 0, −1 and −2, without the trapped one, the metastable (0/−1) lies 0.06 eV above the valence-band top, (+2/+1) lies 0.29 eV above the valence-band top and (+1/−1) lies 0.72 eV above the valence-band top.", "By this method a hole also traps itself in the perfect crystal, by 0.95 eV, so no more than the rest of its depth binds it to the defect. Whether a charge more positive than 0 is stable isn't known, since that turns on an energy that this method can't give.", "These numbers aren't settled, and are only for information. The charges that came out stable are +1, −1 and −2. With the Fermi level at the valence-band top, the formation energy came out at 5.52 eV at a charge of +1 and 6.31 eV or less at 0. A bound isn't a run's energy, but that of the next charge with a weakly bound carrier added. Counted from the valence-band top, the runs put the level (+1/−1) at 0.51 eV.", "O₂ is taken as no richer than at 1000 K and 1 bar, and all else is at 0 K. With the Fermi level less than 1.29 eV below the conduction-band bottom its energy is below zero, so it would form until it had pushed the Fermi level back.", "Only the nearest neighbours are listed, so longer bonds may be left out. HSE06 often makes so wide a gap too narrow, by a few tenths of an eV or, in the widest, by over 2 eV, so levels may lie further from one edge or both than is given, and one just inside the true gap may be missed. The edges' error also passes into the formation energies of charged states, and of those with a shallow or localised carrier."]}, "run_times": {"this_property": ["Our DFT code, r²SCAN single point (16 atoms, 63 k-points): 8 s on 4 vCPUs (AMD EPYC).", "Our DFT code, HSE06 single point with band energies (16 atoms, 30 k-points, bands at 1 k-point): 46 s on 16 vCPUs (AMD EPYC).", "Our DFT code, r²SCAN single point with band energies (16 atoms, 135 k-points, bands at 4 k-points): 15 s on 4 vCPUs (AMD EPYC).", "Our DFT code, r²SCAN DFPT Γ-point phonons, permittivity and Born charges with their ground state (16 atoms, 63 k-points, further k-points of its own for the field's response): 18 s on 16 vCPUs (AMD EPYC).", "pydefect, finite-size charge corrections, 35 runs: 2 to 3 s each on 4 vCPUs, summing to 85 s.", "Its runs, timed or not, include those on the perfect crystal, and any on an element, but not those behind its hull of competing phases."]}}